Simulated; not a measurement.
{"material": "amorphous LaNbO₄ on 4H-SiC", "family": "amorphous insulators on GaN and silicon carbide", "design": {"channel": "4H-SiC", "host": "La", "guest": "Nb", "share": 0.5, "nitrogen": 0}, "what": "one cell of amorphous LaNbO₄", "formula": "La16Nb16O64", "method": "Quenched from the melt with the learned potential PET-MAD, which also gave the vibrations, and relaxed with its cell in r²SCAN (our DFT code). The gap with vibrations is from one snapshot, so its difference from the gap at rest is noisy. A gap is at Γ. It passes over one filled level for every 20 anions, and up to as many empty ones that are spread over fewer than ten atoms. The number of empty levels that are passed over is 2 in r²SCAN, 1 in HSE06, and in dielectric-dependent PBE0 1 at rest and 1 in the snapshot. So those four gaps may not all end on the same level. With 1 empty level passed over in each, and the same filled ones, the gaps would be 3.62, 4.66, 5.37 and 4.93 eV. Our DFT code is version 0.2.0, and VASP is version 6.6.1, in our patched build r10. PET-MAD gives forces in two ways, as the gradient of its energy and by a quicker direct prediction, which needn't agree with it. This cell was quenched with the gradient, and the glasses in the method's own check against measurements with the direct forces. The optical permittivity is from r²SCAN in VASP.", "check_against_measurements": {"summary": "Barriers for holes were compared with 18 photoemission values from three groups, mostly of simple oxides on GaN. A change of insulator within one group's values was 0.63 eV off, against 1.03 eV for predicting no change, but among the metal oxides alone it was hardly better than predicting no change. Barriers for electrons failed the same check (1.6 eV off, no better than no change), and oxynitrides, the interface's own dipole and the other properties are unchecked.", "properties": {"barrier for holes": {"bar": "missed, with an error in a change of 0.63 eV, where 0.5 was allowed and predicting no change gives 1.03", "least_change_taken_as_resolved": "0.65 eV"}}, "failed": {"barrier for electrons": "an error in a change of 1.63 eV, against a bar of 0.50 and 1.60 for predicting no change"}}, "known_limit": "Against 12 measured cases on GaN and SiC, ten of this method's conduction edges were within about 0.8 eV, as often high as low. MgO's was about 3 eV too low, and that of an oxide of Al and Ti 1.5 eV too high. So a change in the barrier for electrons between insulators was no better than predicting none.", "caveats": ["By our own rule, a cell is partly crystallised if its cations' strongest Bragg peak is over half a perfect crystal's. Glassy ones have 0.15 to 0.4 of it, and some lie between.", "The hybrid's gaps of these glasses can miss those of real films by about 2 eV either way. Silica's is 9.9 eV against a measured 8.9 (Afanas'ev and Stesmans, 2000), and MgO's barriers on GaN are 2.3 eV for holes and 0.1 for electrons, against a measured 1.2 and 2.8 (Supardan and colleagues, 2019)."], "quench_ps": 13.8, "partly_crystallised": false, "density_g_cm3": 5.25, "optical_permittivity_zz": 4.119, "gap_ev": {"r2scan": 3.713, "hse06": 4.665, "dielectric_dependent_pbe0": 5.367, "dielectric_dependent_pbe0_with_vibrations": 4.926}, "cations": {"La": {"anions_around": 7.312, "median_bond_angstrom": 2.509}, "Nb": {"anions_around": 5.438, "median_bond_angstrom": 1.939}}, "largest_force_left_ev_angstrom": 0.029, "structure_from_learned_potential": {"lattice_angstrom": [[11.442, 0.0, 0.0], [0.0, 11.442, 0.0], [0.0, 0.0, 11.442]], "sites_fractional": [["Nb", 0.1452, 0.7755, 0.966], ["La", 0.8756, 0.3291, 0.5202], ["O", 0.4437, 0.2847, 0.9885], ["La", 0.4155, 0.5938, 0.1725], ["O", 0.5355, 0.5099, 0.7809], ["O", 0.1285, 0.9378, 0.4813], ["O", 0.9857, 0.7386, 0.4028], ["La", 0.5605, 0.4489, 0.5903], ["O", 0.282, 0.963, 0.3067], ["Nb", 0.7767, 0.415, 0.8409], ["O", 0.5216, 0.4472, 0.2729], ["O", 0.7139, 0.9369, 0.7404], ["La", 0.6158, 0.2261, 0.097], ["O", 0.9763, 0.0229, 0.6587], ["O", 0.7592, 0.8551, 0.178], ["O", 0.9289, 0.7532, 0.8742], ["O", 0.6862, 0.8752, 0.4309], ["O", 0.1534, 0.8489, 0.8161], ["O", 0.9021, 0.3189, 0.9041], ["O", 0.4353, 0.9956, 0.8274], ["La", 0.9203, 0.3323, 0.1308], ["O", 0.2242, 0.689, 0.1107], ["Nb", 0.6414, 0.1174, 0.4629], ["O", 0.4612, 0.3001, 0.7232], ["Nb", 0.274, 0.9768, 0.8472], ["O", 0.5157, 0.8994, 0.2349], ["Nb", 0.271, 0.9814, 0.538], ["O", 0.2696, 0.3723, 0.8518], ["O", 0.2556, 0.45, 0.1493], ["O", 0.128, 0.4591, 0.7019], ["La", 0.551, 0.8296, 0.6366], ["Nb", 0.0605, 0.4005, 0.8397], ["Nb", 0.5725, 0.6409, 0.895], ["Nb", 0.6441, 0.8179, 0.2862], ["O", 0.3155, 0.6717, 0.3488], ["O", 0.4895, 0.6476, 0.5523], ["O", 0.421, 0.0707, 0.1043], ["Nb", 0.4302, 0.3891, 0.8651], ["O", 0.0383, 0.8253, 0.0788], ["O", 0.307, 0.1274, 0.4775], ["O", 0.0623, 0.1818, 0.1551], ["La", 0.1417, 0.8028, 0.2898], ["La", 0.9129, 0.0166, 0.1141], ["Nb", 0.7949, 0.801, 0.7821], ["O", 0.5564, 0.694, 0.0576], ["O", 0.7027, 0.7879, 0.932], ["O", 0.5684, 0.0362, 0.5811], ["La", 0.5291, 0.9044, 0.0026], ["O", 0.7539, 0.4214, 0.6823], ["O", 0.072, 0.2559, 0.5057], ["O", 0.9648, 0.5395, 0.0965], ["O", 0.8026, 0.1085, 0.4488], ["O", 0.3398, 0.4626, 0.5279], ["Nb", 0.9519, 0.5743, 0.362], ["Nb", 0.1319, 0.5442, 0.102], ["O", 0.0001, 0.9732, 0.2936], ["O", 0.213, 0.684, 0.5875], ["O", 0.4841, 0.7596, 0.8325], ["O", 0.7288, 0.548, 0.9295], ["O", 0.0702, 0.2464, 0.7678], ["O", 0.3027, 0.1968, 0.2549], ["La", 0.2332, 0.2941, 0.6213], ["Nb", 0.9441, 0.126, 0.7722], ["Nb", 0.399, 0.0662, 0.2611], ["Nb", 0.6736, 0.5008, 0.2899], ["O", 0.8079, 0.1916, 0.7135], ["O", 0.6585, 0.3144, 0.8954], ["O", 0.6326, 0.0725, 0.9687], ["O", 0.0945, 0.5868, 0.2708], ["O", 0.1302, 0.6139, 0.9304], ["O", 0.6353, 0.2594, 0.5293], ["O", 0.5523, 0.1252, 0.3183], ["O", 0.4484, 0.5291, 0.9675], ["O", 0.2104, 0.0956, 0.9248], ["O", 0.242, 0.039, 0.6891], ["La", 0.0357, 0.6519, 0.6825], ["La", 0.1167, 0.1364, 0.3462], ["La", 0.6133, 0.1349, 0.7778], ["O", 0.5917, 0.6611, 0.2937], ["O", 0.7988, 0.1724, 0.1505], ["O", 0.6832, 0.6889, 0.7342], ["O", 0.7265, 0.4139, 0.1632], ["O", 0.3786, 0.8627, 0.5336], ["O", 0.8847, 0.7822, 0.6391], ["O", 0.9522, 0.5327, 0.5203], ["La", 0.8345, 0.6879, 0.055], ["La", 0.9088, 0.9197, 0.4863], ["O", 0.2902, 0.867, 0.9841], ["La", 0.2472, 0.2477, 0.0601], ["O", 0.1005, 0.3921, 0.0047], ["Nb", 0.3343, 0.6254, 0.5029], ["O", 0.933, 0.4062, 0.3281], ["O", 0.7142, 0.454, 0.4369], ["O", 0.9392, 0.5083, 0.8103], ["O", 0.9247, 0.0443, 0.9075], ["O", 0.8123, 0.621, 0.2783]]}, "structure_after_r2scan": {"lattice_angstrom": [[11.472, -0.044, 0.25], [-0.044, 11.223, -0.298], [0.25, -0.298, 11.64]], "sites_fractional": [["Nb", 0.1673, 0.7693, 0.9708], ["La", 0.8713, 0.327, 0.5201], ["O", 0.4333, 0.27, 0.9687], ["La", 0.4211, 0.5909, 0.1766], ["O", 0.512, 0.518, 0.7788], ["O", 0.1254, 0.9435, 0.4794], ["O", 0.9983, 0.7355, 0.4119], ["La", 0.5601, 0.4491, 0.594], ["O", 0.2941, 0.9609, 0.3161], ["Nb", 0.7819, 0.402, 0.8323], ["O", 0.5266, 0.4373, 0.2575], ["O", 0.7002, 0.9392, 0.7418], ["La", 0.6114, 0.2386, 0.0861], ["O", 0.9625, 0.031, 0.6675], ["O", 0.7713, 0.8402, 0.1589], ["O", 0.9166, 0.7577, 0.851], ["O", 0.699, 0.9024, 0.4031], ["O", 0.1664, 0.8304, 0.8197], ["O", 0.9096, 0.3207, 0.9078], ["O", 0.433, 0.9891, 0.8126], ["La", 0.9211, 0.3254, 0.1298], ["O", 0.2344, 0.6882, 0.109], ["Nb", 0.6496, 0.1069, 0.4657], ["O", 0.4539, 0.2975, 0.7182], ["Nb", 0.2712, 0.9748, 0.8374], ["O", 0.5281, 0.9101, 0.2287], ["Nb", 0.2724, 0.979, 0.5279], ["O", 0.2642, 0.3919, 0.8521], ["O", 0.262, 0.4467, 0.1457], ["O", 0.1243, 0.4645, 0.7061], ["La", 0.5262, 0.8281, 0.6571], ["Nb", 0.0675, 0.4112, 0.8496], ["Nb", 0.5676, 0.6408, 0.8998], ["Nb", 0.6519, 0.8231, 0.2696], ["O", 0.3151, 0.6656, 0.3524], ["O", 0.4899, 0.6457, 0.5513], ["O", 0.4311, 0.0907, 0.124], ["Nb", 0.4232, 0.3887, 0.8622], ["O", 0.0425, 0.8211, 0.062], ["O", 0.3187, 0.1288, 0.4791], ["O", 0.0601, 0.1729, 0.1611], ["La", 0.1462, 0.801, 0.2928], ["La", 0.915, 0.0098, 0.1176], ["Nb", 0.7795, 0.801, 0.7711], ["O", 0.539, 0.7103, 0.058], ["O", 0.6949, 0.781, 0.9261], ["O", 0.5727, 0.0243, 0.5788], ["La", 0.5178, 0.914, 0.0031], ["O", 0.7587, 0.4342, 0.6818], ["O", 0.0699, 0.2566, 0.5132], ["O", 0.9689, 0.5409, 0.1062], ["O", 0.8147, 0.114, 0.45], ["O", 0.3419, 0.4593, 0.5246], ["Nb", 0.955, 0.5692, 0.3647], ["Nb", 0.1366, 0.5385, 0.1045], ["O", 0.0026, 0.9623, 0.292], ["O", 0.2138, 0.6816, 0.5942], ["O", 0.4702, 0.7549, 0.8447], ["O", 0.7214, 0.5443, 0.9162], ["O", 0.0799, 0.2508, 0.7743], ["O", 0.2917, 0.2036, 0.269], ["La", 0.233, 0.2999, 0.6204], ["Nb", 0.9446, 0.1398, 0.786], ["Nb", 0.4004, 0.0822, 0.2801], ["Nb", 0.6737, 0.5006, 0.2885], ["O", 0.81, 0.2177, 0.7354], ["O", 0.6492, 0.3214, 0.8895], ["O", 0.6219, 0.0802, 0.9577], ["O", 0.1016, 0.5821, 0.2698], ["O", 0.1325, 0.6012, 0.9358], ["O", 0.6448, 0.2479, 0.5501], ["O", 0.5495, 0.1349, 0.34], ["O", 0.4697, 0.5134, 0.9813], ["O", 0.2094, 0.0994, 0.9169], ["O", 0.2401, 0.0277, 0.6837], ["La", 0.0283, 0.6535, 0.6818], ["La", 0.1079, 0.1381, 0.35], ["La", 0.6037, 0.1389, 0.7723], ["O", 0.5961, 0.6627, 0.287], ["O", 0.79, 0.1676, 0.1428], ["O", 0.6669, 0.6877, 0.726], ["O", 0.7364, 0.4236, 0.1549], ["O", 0.3739, 0.8533, 0.5266], ["O", 0.8723, 0.7783, 0.6299], ["O", 0.9498, 0.5317, 0.5201], ["La", 0.8501, 0.676, 0.0196], ["La", 0.9079, 0.9178, 0.4885], ["O", 0.2929, 0.8841, 0.9871], ["La", 0.2509, 0.2393, 0.0714], ["O", 0.1029, 0.3815, 0.0128], ["Nb", 0.3354, 0.6247, 0.5029], ["O", 0.9401, 0.3966, 0.3278], ["O", 0.7024, 0.4394, 0.428], ["O", 0.9396, 0.5148, 0.8287], ["O", 0.9285, 0.0572, 0.9155], ["O", 0.8155, 0.6182, 0.3026]]}, "run_times": ["r²SCAN and HSE06 on the channel's crystal in our DFT code (8 atoms): 8 s on 16 vCPUs (Intel Xeon).", "melt and quench of the insulator on the channel with PET-MAD, 10 runs (270 atoms): 565 to 1,582 s each on 16 vCPUs (AMD EPYC, Intel Xeon).", "r²SCAN relaxation of the stack in our DFT code, 10 runs (366 atoms): 284 to 599 s each on 16 vCPUs (AMD EPYC, Intel Xeon).", "melt, quench and vibrations of the glass with PET-MAD, on its energy's gradient, 6 runs (96 atoms): 1,839 to 2,223 s each on 4 vCPUs (Intel Xeon).", "r²SCAN relaxation of the glass in our DFT code, 6 runs (96 atoms): 202 to 1,079 s each on 16 vCPUs (AMD EPYC, Intel Xeon).", "levels of the glass in our DFT code, once with HSE06 and twice with dielectric-dependent PBE0, 6 runs (96 atoms): 278 to 300 s each on 16 vCPUs (AMD EPYC)."]}